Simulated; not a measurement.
{"formula": "ScRh2Cu", "space_group": "P4/mmm", "property": "optical response and colour of a metal", "method": {"name": "r²SCAN", "program": "dft", "known_error": "In our tests on 21 metals, its reflectance near 633 nm missed the measured one by 4 percentage points in the median, but by 19 to 28 in copper, TiN and AuAl₂, and in an earlier test by 38 in VN."}, "notes": ["The spectrum is that of independent particles, without local fields or spin–orbit coupling. The free electrons' damping isn't calculated, but taken as 0.1 eV. The transitions between bands are smeared by 0.1 eV, and their lifetimes, which would smooth peaks and dips, are left out.", "A reflectance is a flat surface's at normal incidence, and the colour is that of its mirror reflection in daylight. They and ε are means over polarisations. The film is free-standing and has that mean ε, and the sunlight is AM1.5G. The sphere is far smaller than the wavelength, and a value for a range is a mean over photon energy. The dip is the lowest clear local minimum from 390 to 750 nm, and its place is only rough.", "r²SCAN puts the filled d bands of Cu too high, so any transitions from them begin too low, in a true metal by some tenths of an eV. These are the figures of the magnetic order that is given, and can change much with that order. The plasma energy and colour can be far off if the moments are false.", "The lowest plasmon is taken as the first energy at which ε₁ rises through zero with an ε₂ under 2, or under 5 if that zero is sharp. The strongest peak of energy loss can lie far higher. Over 8 eV ε₁ often grazes zero, so the plasmon can be many eV wide, and another zero could have counted. Its energy hasn't been tested against measurement."], "caution": "The crystal's structure or ground state is in some doubt; see the notes after the results.", "structure": {"cell": {"a": 3.971, "c": 3.644}, "sites": [["Sc", "1a", 0, 0, 0], ["Rh", "2e", 0, 0.5, 0.5], ["Cu", "1c", 0.5, 0.5, 0]], "relaxed_in": "r²SCAN", "starting_structure": "a calculated one from the Alexandria database"}, "values": {"unscreened_plasma_energy_of_free_electrons_eV": 5.15, "least_unscreened_plasma_energy_over_polarisations_eV": 4.65, "polarisation_of_plasmon_and_onset": "across c", "lowest_plasmon_eV": 9.74, "interband_onset_eV": null, "reflectance_percent": {"450 nm": 56, "550 nm": 55, "633 nm": 51, "650 nm": 51}, "permittivity_at_633_nm": {"ε1": 7.7, "ε2": 20}, "dip_in_reflectance": {"wavelength_nm": 660, "reflectance_percent": 51}, "interband_ε2": {"0.5 eV": 44, "0.75 eV": 40, "1 eV": 39, "1.25 eV": 30, "1.5 eV": 18, "2 eV": 21, "3 eV": 21, "5 eV": 9.0}, "colour_CIELAB": {"L*": 79, "a*": -2, "b*": -2, "C*": 3}, "sunlight_absorbed_by_an_opaque_piece_percent": 39, "daylight_through_a_10_nm_film_percent": 17, "width_of_hyperbolic_range_eV": 0.0, "absorption_of_a_small_sphere_in_water_um2_per_um3": {"400 to 700 nm": 12, "700 to 1350 nm": 5.2}, "mean_interband_ε2_from_800_to_2500_nm": 34}, "ground_state": {"method": "r²SCAN", "program": "dft", "energy_above_hull_meV_per_atom": 37, "magnetic_order": "ferromagnetic"}, "notes_on_the_results": {"notes": ["The free electrons' plasma energy is 5.15 eV (5.4 across c and 4.6 along c). The plasmon is given for light polarised across c, where the crystal conducts best. That polarisation's ε₁ first rises through zero at 1.89 eV, but with an ε₂ of 16 that is too damped to count as a plasmon. The lowest zero that is sharp, or has little loss, is the plasmon at 9.74 eV.", "Up to 8 eV, the mean ε₂ of the transitions between bands has a local peak of 27 at 2.3 eV. For light polarised across c, the ε₂ of the transitions between bands is already over 1 at 0.3 eV, the lowest energy that is looked at, so no onset is given. A clear window, in which it stays under 1 just above the plasmon, is looked for only where the plasmon lies under 5 eV.", "At 633 nm, depending on the polarisation, it reflects 50% across c and 54% along c, a contrast of 3 points by the unrounded values.", "The absorption of a small sphere of it in water has no strong, clear peak between 0.5 and 5 eV, but rises to 56 μm² per μm³ by 5 eV. The sphere's plasmon needs ε₁ near −3.5 and a small ε₂.", "From 1.02 eV to 1.89 eV, ε₁ is negative for one polarisation and positive for another, and that is the widest of several such stretches. But to count as hyperbolic it has to be larger in size than ε₂ in both, and no such range is 0.05 eV wide. Within that stretch it comes nearest at 1.50 eV, where ε is −14 + 20i across c and 11 + 16i along c.", "The remaining notes are on the crystal's structure and ground state.", "DFT often gives a metal weak moments that the real one lacks, so this one's may not be real."]}, "run_times": {"this_property": ["r²SCAN single point with independent-particle optics (4 atoms, 3,600 k-points, 900-point k-mesh for the optics, 67 bands, k·p interpolation between the k-points, spin-polarised): 76 s on 4 vCPUs (AMD EPYC)."]}}